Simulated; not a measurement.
{"formula": "ZrSiO4", "space_group": "I4_1/amd", "property": "the elastic constants, and the bulk, shear and Young's moduli", "method": {"name": "small strains, starting from the crystal as relaxed in vdW-DF-cx", "program": "VASP 6.6.1", "run_in": "vdW-DF-cx", "as_run": ["VASP strained the relaxed crystal, in vdW-DF-cx."], "in_general": "The cell is strained slightly along each independent direction, its atoms are relaxed, and the elastic constants are read from the stresses, in the ground state's own method and magnetic order. The moduli are Hill's means for a dense polycrystal at 0 K. They say how a perfect crystal gives at first, and nothing of when it yields or breaks. Our DFT code, VASP or ABINIT gives the forces and stresses, and our own scripts fit the constants to them. Outside our DFT code they also relax the atoms, and they correct VASP's stress for its cutoff."}, "notes": ["VASP strained the relaxed crystal, in vdW-DF-cx."], "structure": {"origin_choice": 2, "cell": {"a": 6.623, "c": 6.002}, "sites": [["Zr", "4a", 0, 0.75, 0.125], ["Si", "4b", 0, 0.25, 0.375], ["O", "16h", 0, 0.0653, 0.1944]], "relaxed_in": "vdW-DF-cx", "starting_structure": "a measured one from the Crystallography Open Database"}, "values": {"bulk_modulus_in_GPa": 220, "shear_modulus_in_GPa": 102, "Young's_modulus_in_GPa": 265}, "notes_on_the_results": {"notes": ["Elastic constants in GPa (atoms relaxed under strains of about 1%, x along a and y in the plane of a and b): C₁₁ = 408, C₁₂ = 66.9, C₁₃ = 148, C₃₃ = 460, C₄₄ = 105, C₆₆ = 45.8.", "A polycrystal, by Hill's mean: bulk modulus 220 GPa, shear modulus 102 GPa, Young's modulus 265 GPa, Poisson's ratio 0.30."]}, "run_times": {"this_calculation": ["The learned potential PET-OMat, finite-difference Hessian to precondition DFT's relaxation, 4 runs (12 atoms): 9 to 10 s each on 4 vCPUs (AMD EPYC), summing to 38 s.", "VASP, vdW-DF-cx relaxation in a fixed cell for the elastic constants, 4 runs (12 atoms, 144 k-points): from 99 s to 2.9 min (both of those: 2 steps) on 16 vCPUs, summing to 10 min.", "Together these used 2.8 vCPU-hours."]}}